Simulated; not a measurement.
{"material": "amorphous SiO₂/largely crystalline HfO₂ with an oxide layer of Al", "family": "dipole layers between amorphous silica and largely crystalline hafnia", "design": {"dopant": "Al", "codopant": null, "share": 50}, "added_cations_1e14_per_cm2": {"Al": 7.26}, "method": "Learned potentials made this structure. NEP89 quenched the two films, and PET-MAD relaxed them, and then, with every mass set to 25 u, melted the middle of the stack at 5000 K, held it at 3200 K for 4.5 ps, cooled it to 1400 K in 9 ps and then to 100 K, and relaxed it. r²SCAN at 500 eV (PAW, Γ point, dipole correction) then relaxed it for up to 12 steps, towards 0.12 eV/Å. Atoms tagged 0 stayed where the potentials put them, and those tagged 2 moved as one body. The undoped stacks' and crystalline oxides' values were calculated beforehand in the DFT code, with the same PAW files. A threshold shift is the vacuum step of a blank, which is the same stack with a layer of HfO₂, less this stack's.", "check_against_measurements": "This method missed its check: for six elements, differences between mean shifts were 0.32 V off, where 0.25 was allowed and predicting no change gives 0.44. That supports a large change's direction, and not its size. The other quantities are unchecked. Measured with Al alone, in other stacks: +40 mV for each 10¹⁴/cm² (Suarez-Segovia et al., IEEE Electron Device Letters), and +0.12 V for 0.56 nm of its oxide (Zheng et al., IEEE Transactions on Electron Devices, 2022).", "limits": "There is no silicon channel, gate metal or fixed charge, and the layer was put at the interface by hand. The potentials have no explicit long-range electrostatics. PET-MAD's energies favour large dipoles more than r²SCAN's do, so it probably exaggerates differences between layers. The slab's free faces can set its gap. The melt's height is fixed by an assumed volume for each oxide, which the added thickness mostly repeats.", "note": "This is one small glass. Its step scatters from glass to glass by 0.6 to 1.2 V, depending on the layer, so only the mean of many is a prediction. A state's shares are as the DFT code divides it among the atoms, and another division would give other shares.", "zero_of_the_shifts": "The blank only adds HfO₂ to HfO₂, which should shift nothing, yet its vacuum step lies 0.26 ± 0.05 V from that of the stack with no layer, for an unknown cause. So the zero of these shifts is unsure by about that much, and those from the blank were mostly more negative than the measured ones.", "threshold_shift_of_all_cells_V": {"mean": 0.183, "standard_error": 0.08, "cells": 128, "mean_from_the_stack_with_no_layer": 0.448}, "r2SCAN": {"vacuum_step_hafnia_less_silica_eV": -1.529, "slab_gap_eV": 3.491, "highest_filled_state_shares": {"Si": 0.0, "O": 0.95, "Hf": 0.04, "Al": 0.01}, "lowest_empty_state_shares": {"Si": 0.0, "O": 0.38, "Hf": 0.62, "Al": 0.0}, "threshold_shift_V": 0.368, "largest_force_left_eV_per_angstrom": 1.067, "dopants": {"Al": {"effective_coordination_number": 4.26, "oxygen_bond_angstrom": 1.803, "share_of_its_oxygens_on_Si": 0.23, "share_of_its_oxygens_on_Hf": 0.77}}, "Si_O_Si_bridges": 42, "oxygens_on_one_Si": 12, "O_O_bonds": 0}, "structure_from_the_learned_potentials": {"cell_angstrom": [10.5, 10.5, 29.0], "elements": "Si Si O O Si O Si O Si Si O O O O O O Si O O Si O O Si O O O O O Si O O O O Si O O Si Si O O Si O Si Si O O Si Si O O O O O O Si O O O O O O O Si O O Si O Si Si O O Si O O O O O O Hf O Hf O O O Hf O O O O O O O Hf O O Hf O O O Hf O Hf Hf Hf Hf O Hf O Hf Hf O Hf O O O O O Hf O O Hf Hf O O Hf Hf O O O O O O O O O Hf Hf O O O Hf O Hf Hf O O O Al O O Al O O O O Al Al O O Al Al O Al Al", "tags": "01010000111000011101111001001111111001100001110001010110001110011110111022211112211121111122122211112122122121122121211221212111121112221121111211111111111111111111", "positions_angstrom": [[4.026, 0.804, 6.245], [8.721, 4.594, 10.21], [7.85, 9.579, 5.399], [7.942, 5.992, 10.046], [6.425, 9.243, 6.157], [7.815, 1.216, 8.613], [9.622, 6.257, 6.074], [5.628, 2.714, 8.892], [4.998, 7.957, 11.046], [2.423, 2.447, 10.944], [0.362, 4.992, 13.321], [0.784, 2.546, 5.554], [5.471, 4.987, 5.605], [0.204, 5.222, 5.374], [9.85, 6.064, 7.693], [6.112, 7.757, 9.853], [7.105, 2.378, 9.417], [1.97, 9.5, 9.274], [6.724, 6.075, 7.666], [6.536, 6.302, 9.273], [10.32, 4.83, 9.983], [3.73, 3.27, 10.393], [1.083, 3.578, 13.198], [9.876, 7.841, 5.727], [8.093, 5.905, 5.565], [0.68, 10.386, 14.065], [2.8, 4.302, 5.493], [1.184, 4.244, 7.567], [6.434, 5.89, 13.068], [7.748, 9.924, 12.655], [1.505, 6.588, 8.98], [1.912, 1.808, 9.541], [6.948, 2.165, 11.014], [4.64, 3.935, 9.217], [5.43, 5.219, 9.788], [3.598, 0.368, 7.778], [8.024, 10.09, 8.522], [2.098, 7.922, 9.845], [4.946, 3.345, 15.199], [4.524, 2.376, 6.089], [1.084, 0.961, 5.857], [5.212, 10.276, 5.773], [9.383, 9.387, 5.969], [4.465, 9.858, 13.366], [8.678, 3.939, 11.671], [2.119, 1.166, 11.992], [1.238, 4.073, 5.955], [2.177, 0.593, 8.567], [4.113, 4.438, 7.746], [1.162, 1.363, 17.506], [6.049, 7.687, 5.758], [3.666, 7.651, 10.182], [2.629, 0.649, 5.376], [4.798, 9.421, 11.815], [7.33, 3.185, 12.23], [6.734, 9.429, 7.759], [9.28, 9.691, 7.574], [1.032, 0.646, 7.445], [8.111, 3.616, 9.097], [1.656, 3.652, 11.653], [1.444, 7.696, 11.319], [10.432, 10.447, 5.276], [4.257, 4.004, 6.188], [4.512, 0.936, 13.823], [8.03, 6.275, 13.17], [8.847, 9.591, 11.534], [8.238, 9.659, 10.034], [0.467, 5.274, 8.587], [0.626, 0.825, 12.728], [5.632, 9.028, 14.334], [10.115, 0.141, 11.657], [6.55, 6.152, 6.072], [5.453, 9.828, 22.912], [7.919, 8.409, 21.57], [2.903, 9.951, 23.026], [1.04, 3.206, 19.308], [6.138, 5.318, 17.195], [0.14, 1.171, 20.949], [0.006, 9.117, 15.392], [10.426, 9.979, 23.069], [9.755, 1.405, 22.716], [3.263, 1.572, 16.396], [0.158, 8.234, 21.005], [3.236, 9.045, 14.034], [9.522, 4.742, 22.583], [8.885, 5.992, 16.089], [7.772, 3.199, 16.301], [9.107, 9.703, 19.232], [4.246, 6.89, 18.65], [9.537, 7.009, 18.648], [3.014, 6.609, 22.953], [7.943, 4.557, 21.399], [5.181, 1.446, 19.014], [0.518, 3.068, 22.862], [8.388, 6.434, 23.044], [6.674, 10.013, 21.343], [6.858, 8.304, 17.618], [2.304, 3.222, 14.228], [5.308, 5.017, 20.943], [0.1, 6.751, 12.306], [5.482, 1.352, 21.107], [2.679, 6.728, 17.382], [4.158, 8.291, 22.464], [1.848, 3.064, 21.337], [7.666, 10.251, 17.566], [2.671, 8.318, 21.05], [1.559, 10.014, 21.419], [7.475, 2.371, 13.57], [4.21, 1.105, 22.716], [2.339, 3.119, 17.656], [1.469, 6.712, 19.216], [9.58, 8.084, 22.621], [0.328, 6.494, 22.925], [9.673, 10.168, 16.892], [2.748, 4.856, 21.109], [6.336, 3.255, 19.01], [5.735, 1.795, 23.724], [0.077, 5.155, 18.842], [6.396, 10.172, 19.336], [8.605, 3.014, 23.425], [6.884, 6.383, 21.526], [5.066, 4.858, 18.883], [7.994, 0.924, 21.995], [8.514, 1.638, 18.476], [4.277, 4.992, 22.618], [7.833, 6.406, 17.624], [3.766, 3.028, 19.101], [3.683, 0.173, 18.894], [3.734, 6.542, 15.626], [3.434, 3.069, 22.787], [1.194, 9.753, 19.189], [5.366, 8.353, 20.773], [1.393, 8.421, 16.745], [5.506, 6.821, 22.9], [2.688, 1.2, 21.195], [1.641, 6.518, 21.355], [2.603, 10.262, 17.392], [3.928, 8.84, 16.829], [5.966, 4.347, 23.404], [3.726, 4.708, 17.255], [6.626, 2.099, 15.315], [8.508, 8.46, 15.043], [10.286, 0.856, 18.838], [6.795, 2.862, 22.485], [6.266, 4.406, 12.406], [6.101, 1.177, 17.279], [9.322, 8.071, 11.698], [5.648, 8.013, 19.005], [1.3, 4.928, 17.276], [5.944, 5.907, 14.587], [3.623, 2.212, 14.756], [0.042, 7.41, 14.173], [5.484, 6.924, 12.213], [6.694, 6.527, 19.479], [7.439, 0.232, 15.502], [7.796, 3.174, 18.014], [8.867, 6.775, 14.602], [8.708, 4.594, 18.474], [0.09, 2.279, 13.216], [4.23, 8.183, 15.218], [7.35, 9.515, 14.267], [0.147, 4.985, 20.921], [10.389, 8.436, 19.202], [4.946, 5.101, 15.791]]}, "structure_after_r2SCAN": {"cell_angstrom": [10.5, 10.5, 29.0], "elements": "Si Si O O Si O Si O Si Si O O O O O O Si O O Si O O Si O O O O O Si O O O O Si O O Si Si O O Si O Si Si O O Si Si O O O O O O Si O O O O O O O Si O O Si O Si Si O O Si O O O O O O Hf O Hf O O O Hf O O O O O O O Hf O O Hf O O O Hf O Hf Hf Hf Hf O Hf O Hf Hf O Hf O O O O O Hf O O Hf Hf O O Hf Hf O O O O O O O O O Hf Hf O O O Hf O Hf Hf O O O Al O O Al O O O O Al Al O O Al Al O Al Al", "tags": "01010000111000011101111001001111111001100001110001010110001110011110111022211112211121111122122211112122122121122121211221212111121112221121111211111111111111111111", "positions_angstrom": [[4.026, 0.804, 6.245], [8.728, 4.642, 10.21], [7.85, 9.579, 5.399], [7.986, 6.041, 9.973], [6.425, 9.243, 6.157], [7.815, 1.216, 8.613], [9.622, 6.257, 6.074], [5.628, 2.714, 8.892], [4.921, 8.006, 10.864], [2.434, 2.477, 10.911], [0.386, 5.042, 13.284], [0.784, 2.546, 5.554], [5.471, 4.987, 5.605], [0.204, 5.222, 5.374], [9.85, 6.064, 7.693], [6.162, 7.778, 9.834], [7.113, 2.401, 9.414], [1.905, 9.539, 9.267], [6.724, 6.075, 7.666], [6.556, 6.314, 9.258], [10.336, 4.79, 9.982], [3.75, 3.298, 10.396], [0.988, 3.551, 13.141], [9.876, 7.841, 5.727], [8.093, 5.905, 5.565], [0.695, 10.483, 14.052], [2.8, 4.302, 5.493], [1.184, 4.244, 7.567], [6.118, 6.05, 13.018], [7.935, 9.676, 12.687], [1.461, 6.605, 8.998], [1.935, 1.851, 9.503], [6.906, 2.293, 11.018], [4.66, 3.947, 9.209], [5.473, 5.213, 9.792], [3.598, 0.368, 7.778], [8.024, 10.09, 8.522], [2.109, 7.96, 9.766], [4.751, 3.326, 15.013], [4.524, 2.376, 6.089], [1.084, 0.961, 5.857], [5.212, 10.276, 5.773], [9.383, 9.387, 5.969], [4.334, 9.73, 13.235], [8.566, 4.124, 11.722], [2.108, 1.184, 11.94], [1.238, 4.073, 5.955], [2.177, 0.593, 8.567], [4.113, 4.438, 7.746], [1.091, 1.307, 17.404], [6.049, 7.687, 5.758], [3.708, 7.734, 9.837], [2.629, 0.649, 5.376], [4.753, 9.456, 11.653], [7.24, 3.315, 12.247], [6.734, 9.429, 7.759], [9.28, 9.691, 7.574], [1.032, 0.646, 7.445], [8.142, 3.621, 9.118], [1.707, 3.691, 11.665], [1.698, 7.753, 11.333], [10.432, 10.447, 5.276], [4.257, 4.004, 6.188], [4.299, 0.79, 13.777], [7.62, 6.606, 13.212], [8.953, 9.402, 11.474], [8.265, 9.602, 10.025], [0.467, 5.274, 8.587], [0.613, 0.813, 12.644], [5.503, 8.927, 14.168], [10.212, -0.04, 11.602], [6.55, 6.152, 6.072], [5.21, 9.838, 22.755], [7.676, 8.419, 21.412], [2.661, 9.961, 22.868], [0.806, 3.218, 19.147], [5.85, 5.366, 16.972], [-0.102, 1.182, 20.802], [-0.16, 9.263, 15.327], [10.184, 9.989, 22.911], [9.512, 1.415, 22.558], [3.216, 1.484, 16.363], [-0.098, 8.228, 20.834], [3.131, 8.769, 13.707], [9.279, 4.752, 22.425], [8.554, 5.886, 15.853], [7.585, 3.187, 16.204], [9.026, 9.606, 18.892], [3.952, 6.85, 18.482], [9.306, 7.008, 18.388], [2.772, 6.619, 22.796], [7.7, 4.567, 21.241], [4.982, 1.434, 18.851], [0.276, 3.078, 22.704], [8.145, 6.444, 22.886], [6.432, 10.023, 21.185], [6.539, 8.338, 17.522], [2.073, 3.064, 14.274], [5.063, 5.014, 20.789], [0.372, 6.806, 12.342], [5.24, 1.362, 20.949], [2.391, 6.76, 17.176], [3.915, 8.301, 22.306], [1.605, 3.074, 21.179], [7.479, 10.234, 17.421], [2.428, 8.328, 20.892], [1.317, 10.024, 21.262], [7.385, 2.401, 13.52], [3.967, 1.115, 22.559], [2.108, 3.1, 17.534], [1.155, 6.799, 19.052], [9.337, 8.094, 22.463], [0.085, 6.504, 22.767], [9.472, 10.485, 16.657], [2.506, 4.866, 20.951], [6.114, 3.261, 18.84], [5.493, 1.805, 23.566], [-0.189, 5.166, 18.682], [6.367, 10.351, 19.225], [8.363, 3.024, 23.267], [6.641, 6.393, 21.368], [4.848, 4.831, 18.713], [7.751, 0.934, 21.837], [8.353, 1.67, 18.436], [4.035, 5.002, 22.46], [7.605, 6.419, 17.422], [3.523, 2.965, 19.0], [3.709, -0.103, 18.725], [3.202, 6.32, 15.425], [3.192, 3.079, 22.629], [1.081, 9.791, 19.111], [5.142, 8.364, 20.579], [0.992, 8.479, 16.847], [5.264, 6.831, 22.742], [2.445, 1.21, 21.037], [1.399, 6.528, 21.197], [2.495, 10.21, 17.289], [3.55, 8.638, 16.456], [5.724, 4.357, 23.246], [3.521, 4.594, 17.124], [6.451, 2.092, 15.214], [8.375, 8.488, 15.199], [10.106, 0.824, 18.649], [6.553, 2.872, 22.327], [6.134, 4.495, 12.54], [5.956, 1.196, 17.146], [9.491, 7.874, 11.534], [5.364, 7.919, 18.848], [1.078, 4.937, 17.154], [5.35, 6.211, 14.466], [3.463, 2.096, 14.694], [-0.107, 7.528, 14.122], [5.157, 6.91, 12.037], [6.427, 6.462, 19.293], [7.185, 0.202, 15.348], [7.616, 3.154, 17.913], [8.728, 6.868, 14.503], [8.436, 4.639, 18.321], [-0.048, 2.282, 12.943], [4.071, 7.801, 14.873], [7.207, 9.408, 14.205], [-0.099, 4.998, 20.755], [10.368, 8.342, 18.931], [4.581, 5.038, 15.653]]}, "run_times": ["melt and quench of 2 cells with the learned potential PET-MAD, 64 runs (164 atoms): 2,243 to 5,578 s each on 4 vCPUs (AMD EPYC, Intel Xeon).", "r²SCAN relaxation, 128 runs (164 atoms): 92 to 671 s each on 16 vCPUs (AMD EPYC, Intel Xeon).", "HSE06 single point, 4 runs (164 atoms): 344 to 856 s each on 16 vCPUs (AMD EPYC, Intel Xeon)."]}